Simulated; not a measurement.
{"formula": "MgIr2Zn3Ge2", "space_group": "P3m1", "property": "optical response and colour of a metal", "method": {"name": "r²SCAN", "program": "dft", "known_error": "In our tests on 21 metals, its reflectance near 633 nm missed the measured one by 4 percentage points in the median, but by 19 to 28 in copper, TiN and AuAl₂, and in an earlier test by 38 in VN."}, "notes": ["The spectrum is that of independent particles, without local fields or spin–orbit coupling. The free electrons' damping isn't calculated, but taken as 0.1 eV. The transitions between bands are smeared by 0.1 eV, and their lifetimes, which would smooth peaks and dips, are left out.", "A reflectance is a flat surface's at normal incidence, and the colour is that of its mirror reflection in daylight. They and ε are means over polarisations. The film is free-standing and has that mean ε, and the sunlight is AM1.5G. The sphere is far smaller than the wavelength, and a value for a range is a mean over photon energy. The dip is the lowest clear local minimum from 390 to 750 nm, and its place is only rough.", "The lowest plasmon is taken as the first energy at which ε₁ rises through zero with an ε₂ under 2, or under 5 if that zero is sharp. The strongest peak of energy loss can lie far higher. Over 8 eV ε₁ often grazes zero, so the plasmon can be many eV wide, and another zero could have counted. Its energy hasn't been tested against measurement."], "values": {"unscreened_plasma_energy_of_free_electrons_eV": 5.32, "least_unscreened_plasma_energy_over_polarisations_eV": 1.52, "polarisation_of_plasmon_and_onset": "across c", "lowest_plasmon_eV": 17.68, "interband_onset_eV": null, "reflectance_percent": {"450 nm": 51, "550 nm": 47, "633 nm": 45, "650 nm": 46}, "permittivity_at_633_nm": {"ε1": 5.7, "ε2": 12}, "dip_in_reflectance": {"wavelength_nm": 500, "reflectance_percent": 45}, "interband_ε2": {"0.5 eV": 15, "0.75 eV": 13, "1 eV": 7.9, "1.25 eV": 10, "1.5 eV": 13, "2 eV": 12, "3 eV": 11, "5 eV": 11}, "colour_CIELAB": {"L*": 74, "a*": 2, "b*": -3, "C*": 4}, "sunlight_absorbed_by_an_opaque_piece_percent": 49, "daylight_through_a_10_nm_film_percent": 33, "width_of_hyperbolic_range_eV": 0.46, "absorption_of_a_small_sphere_in_water_um2_per_um3": {"400 to 700 nm": 13, "700 to 1350 nm": 5.5}, "mean_interband_ε2_from_800_to_2500_nm": 11}, "structure": {"cell": {"a": 4.181, "c": 8.345}, "sites": [["Mg", "1a", 0, 0, 0], ["Ir", "1a", 0, 0, 0.3288], ["Ir", "1b", "1/3", "2/3", 0.8232], ["Zn", "1a", 0, 0, 0.6427], ["Zn", "1b", "1/3", "2/3", 0.1547], ["Zn", "1b", "1/3", "2/3", 0.5056], ["Ge", "1c", "2/3", "1/3", 0.3207], ["Ge", "1c", "2/3", "1/3", 0.8189]], "relaxed_in": "r²SCAN", "starting_structure": "a calculated one from the Open Quantum Materials Database"}, "ground_state": {"method": "r²SCAN", "program": "dft", "energy_above_hull_meV_per_atom": 0, "magnetic_order": "none"}, "notes_on_the_results": {"notes": ["The free electrons' plasma energy is 5.32 eV (6.4 across c and 1.5 along c). The plasmon is given for light polarised across c, where the crystal conducts best. That polarisation's ε₁ first rises through zero at 1.92 eV, but with an ε₂ of 16 that is too damped to count as a plasmon. The lowest zero that is sharp, or has little loss, is the plasmon at 17.68 eV.", "Up to 8 eV, the mean ε₂ of the transitions between bands has local peaks of 15 at 0.5 eV, 18 at 2.7 eV, 11 at 3.6 eV and 12 at 4.8 eV. For light polarised across c, the ε₂ of the transitions between bands is already over 1 at 0.3 eV, the lowest energy that is looked at, so no onset is given. A clear window, in which it stays under 1 just above the plasmon, is looked for only where the plasmon lies under 5 eV.", "At 633 nm, by axis, ε is 0.40 + 16i across c and 16 + 4.4i along c. Depending on the polarisation, it reflects 49% across c and 37% along c, a contrast of 12 points.", "Between 0.5 and 5 eV, a small sphere of it in water absorbs with its most prominent peak at 3.80 eV, where its cross-section for each volume is 37 μm² per μm³ and ε is 0.27 + 7.1i for the polarisation that absorbs most. The sphere's plasmon needs ε₁ near −3.5 and a small ε₂.", "From 0.64 eV to 1.10 eV the crystal is hyperbolic: ε₁ is negative for one polarisation and positive for another, and in both larger in size than ε₂. The loss matters least at 0.91 eV, where ε is −33 + 17i across c and 8.2 + 4.1i along c. Its lower end is set by the positive ε₁, and just beyond it ε is 5.3 + 5.4i along c. Its upper end is set by the negative ε₁, and just beyond it ε is −14 + 14i across c."]}, "run_times": {"this_property": ["r²SCAN single point with independent-particle optics (8 atoms, 576 k-points, 49 empty bands, k·p interpolation between the k-points): 44 min on 4 vCPUs (AMD EPYC)."]}}